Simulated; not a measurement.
{"formula": "LiFeGaF6", "space_group": "P4_2nm", "property": "refractive index and optical absorption", "method": {"name": "r²SCAN+U by independent particles, moved to HSE06's gap, without excitons, local fields, phonons or spin–orbit coupling", "program": "dft", "known_error": "We have no test on magnets, and in our tests on 54 other crystals with direct gaps over 1.2 eV, it missed the refractive index measured below the gap by 3% on average."}, "notes": ["In a magnet one shift for all transitions is crude, and those within an ion's own shell, which colour many such crystals, are missing.", "The onsets share the error of HSE06's gap. In our tests on 44 magnetic insulators of 3d metals, HSE06 missed the measured gap, mostly an edge of absorption, by 0.7 eV on average, and was usually too wide.", "The remaining notes are on the crystal's structure and ground state.", "In our tests on five chlorides and bromides, the gap in r²SCAN with a U was up to 1.5 eV too narrow. We have tested no fluoride, whose gap may be several eV too narrow.", "r²SCAN+U can choose the wrong magnetic order, or give one to a crystal that really has none."], "caution": "Some of these results are doubtful; see the notes after them.", "values": {"refractive_index_at_long_wavelengths": 1.49, "electronic_permittivity": 2.21, "refractive_index_at_589_nm": 1.5, "refractive_index_at_589_nm_by_polarisation": {"across c": 1.49, "along c": 1.51}, "birefringence_at_long_wavelengths": 0.019, "birefringence_at_589_nm": 0.019, "abbe_number": 78, "onset_of_direct_absorption_at_1_per_μm_eV": 6.55, "onset_above_band_gap_eV": 2.67, "onset_of_direct_absorption_at_10_per_μm_eV": 8.11, "direct_absorption_at_589_nm_per_μm": 0, "efficiency_of_an_ideal_solar_cell_0.5_μm_thick_by_direct_absorption_percent": 0.0}, "structure": {"cell": {"a": 4.63, "c": 9.223}, "sites": [["Li", "2a", 0, 0, 0], ["Fe", "2a", 0, 0, 0.3293], ["Ga", "2a", 0, 0, 0.6626], ["F", "4c", 0.1915, 0.1915, 0.8191], ["F", "4c", 0.1954, 0.1954, 0.5103], ["F", "4c", 0.2122, 0.2122, 0.1596]], "relaxed_in": "r²SCAN+U (U = 2.5 eV on Fe)", "starting_structure": "a calculated one from the Alexandria database"}, "ground_state": {"method": "r²SCAN+U", "program": "dft", "energy_above_hull_meV_per_atom": 0, "magnetic_order": "antiferromagnetic", "kind_of_order_is_decided_in_this_method": false}, "notes_on_the_results": {"notes": ["Every transition is moved up by 0.67 eV, which makes the least direct gap 3.88 eV, as in HSE06. That is also its band gap.", "The transition across r²SCAN+U's least direct gap is forbidden or nearly so: its Kane energy 2|p|²/m is under 0.01 eV. No transition at that point up to 3.0 eV higher has a mean Kane energy of 1 eV.", "Direct absorption that is under 1 per μm, but can still matter in a thick piece, begins at the least direct gap of 3.88 eV.", "Some polarisation reaches 1 per μm at 4.75 eV, but from 4.79 to 6.15 eV none does, and only at 6.64 eV do they all. By axis, it is first reached at 6.62 eV across c and 4.75 eV along c. In between, the strongest absorption falls back to 0.13 per μm, at 5.02 eV.", "Up to 11 eV, the mean ε₂, smoothed by 0.1 eV, has peaks of 0.20 at 7.1 eV and 1.4 at 10.3 eV.", "A weaker band lies below the main absorption, and the onset at 1 per μm may be either's.", "The remaining notes are on the crystal's structure and ground state.", "The magnetic order is undecided, since the lowest states are too close to rank with confidence.", "The gap depends on the order: in r²SCAN+U and on the same k-points, another state, with a net moment of 4.0 μB per formula unit, has a gap that is 0.17 eV narrower."]}, "run_times": {"this_property": ["HSE06 single point with band energies (36 atoms, 12 k-points, bands at 4 k-points, spin-polarised): 2.8 min on 16 vCPUs (Intel Xeon).", "r²SCAN+U single point with independent-particle optics (36 atoms, 96 k-points, 261 bands, k·p interpolation between the k-points, spin-polarised): 4.0 min on 16 vCPUs (Intel Xeon).", "r²SCAN+U single point with independent-particle optics (36 atoms, 96 k-points, 1 k-point for the optics, 73 empty bands, spin-polarised): 6.4 min on 16 vCPUs (Intel Xeon).", "Together these used 3.5 vCPU-hours."]}}